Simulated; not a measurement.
{"formula": "AlNbO4", "space_group": "Pbcn", "property": "dielectric response", "method": {"name": "r²SCAN perturbation theory, at 0 K", "program": "dft", "known_error": "In our tests against measurements, in r²SCAN, electronic permittivities over 5, in transition metals' compounds, were typically 16% too high (12 crystals), and static ones over 40 were from 6 to 130% too high, the largest worst (8, mostly measured at room temperature)."}, "notes": ["The indices and the reflectance, at normal incidence, hold well below the gap and above the vibrations, and the polarisability is by Clausius and Mossotti's relation. A single permittivity is a mean over directions, and the single index and the reflectance follow from the mean electronic permittivity. The principal indices are listed lowest first, and the birefringence is their spread.", "Tensors have x along a and y in the plane of a and b, and a Born tensor is that of the atom at its site's listed position, with a row for each direction of the field. An element's sites are numbered in the structure's order.", "The listed frequencies are harmonic, at Γ and transverse, with each degenerate set given once. Stability away from Γ wasn't calculated.", "The remaining notes are on the crystal's structure and ground state.", "In a wide-gap oxide of Ti, V, Nb, Ta, Mo or W, the gap in r²SCAN is typically 0 to 15% below the measured edge of absorption, by our tests."], "values": {"static_permittivity": 78.0, "electronic_permittivity": 5.02, "ionic_permittivity": 72.9, "refractive_index": 2.24, "principal_refractive_indices": [2.149, 2.241, 2.329], "birefringence": 0.179, "reflectance_below_the_gap": 0.147, "electronic_polarisability_Å3_per_formula_unit": 8.23, "static_permittivity_tensor": [[123, 0, 0], [0, 19.0, 0], [0, 0, 91.8]], "electronic_permittivity_tensor": [[5.42, 0, 0], [0, 4.62, 0], [0, 0, 5.02]], "born_charges_e": [{"site": "Al", "mean": 3.67, "tensor": [[3.8, 0, 0.16], [0, 3.84, 0], [0.28, 0, 3.36]]}, {"site": "Nb", "mean": 6.93, "tensor": [[7.6, 0, 0.41], [0, 5.97, 0], [-0.1, 0, 7.21]]}, {"site": "O1", "mean": -2.79, "tensor": [[-2.97, 0.9, 1.73], [0.52, -2.21, -0.51], [1.65, -0.66, -3.18]]}, {"site": "O2", "mean": -2.51, "tensor": [[-2.73, -1.24, -0.78], [-1.22, -2.7, -0.6], [-0.83, -0.56, -2.11]]}], "infrared_active_frequencies_cm-1": [91, 112, 176, 208, 291, 303, 312, 349, 352, 394, 400, 402, 413, 443, 446, 490, 495, 500, 538, 549, 582, 602, 609, 618, 817], "permittivity_that_each_adds": [21.2, 29.6, 6.99, 4.77, 0.03, 0.27, 2.12, 0.88, 0.63, 1.09, 0.6, 1.92, 0.01, 0.01, 0.92, 0.0, 0.45, 0.42, 0.0, 0.11, 0.14, 0.4, 0.27, 0.07, 0.02], "other_optical_frequencies_cm-1": [104, 120, 162, 190, 211, 222, 226, 239, 242, 284, 291, 331, 331, 342, 357, 363, 375, 410, 410, 414, 414, 431, 433, 439, 456, 461, 462, 490, 518, 523, 527, 537, 540, 545, 565, 593, 597, 628, 732, 734, 778, 835, 844, 858], "highest_polar_longitudinal_frequency_cm-1": 859}, "measured": ["Measured on AlNbO4 (C2/m): static permittivity 12 (ceramic, at microwave frequency)."], "structure": {"cell": {"a": 4.478, "b": 11.299, "c": 4.759}, "sites": [["Al", "4c", 0, 0.0662, 0.25], ["Nb", "4c", 0, 0.3331, 0.25], ["O", "8d", 0.2266, 0.1869, 0.0806], ["O", "8d", 0.2324, 0.0572, 0.5773]], "relaxed_in": "r²SCAN", "starting_structure": "a guess, made by putting other elements into another crystal's structure, and relaxing or resizing it with learned potentials"}, "ground_state": {"method": "r²SCAN", "program": "dft", "energy_above_hull_meV_per_atom": 17, "magnetic_order": "none"}, "notes_on_the_results": {"notes": ["Of the 72.9 that the ions add to the mean permittivity, 29.6 comes from the vibration at 112 cm⁻¹ (kinetic energy 57% O, 30% Nb and 14% Al), 21.2 from that at 91 cm⁻¹ (45% Nb, 36% O and 19% Al) and 6.99 from that at 176 cm⁻¹ (51% Nb, 32% O and 16% Al). The polar vibrations' mean frequency, weighted by what each adds and taken over inverse squares, is 117 cm⁻¹.", "The lowest optical vibration's kinetic energy is 45% Nb, 36% O and 19% Al, and the highest one's 95% O.", "The structure's symmetry forbids piezoelectricity.", "The remaining notes are on the crystal's structure and ground state.", "The crystal lies 17 meV per atom above another structure of this formula, one from the Materials Project in space group C2/m."]}, "run_times": {"this_property": ["r²SCAN DFPT Γ-point phonons, permittivity and Born charges with their ground state (24 atoms, 40 k-points, further k-points of its own for the field's response): 37 s on 16 vCPUs (AMD EPYC).", "r²SCAN DFPT Γ-point phonons with their ground state (24 atoms, 168 k-points): 82 s on 16 vCPUs (AMD EPYC).", "Together these used 32 vCPU-minutes."]}}